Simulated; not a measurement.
{"formula": "C20H18I2N2O6Pd", "space_group": "P-1", "property": "band gap", "method": {"name": "HSE06, without phonons or spin–orbit coupling, but for the values that name the coupling", "program": "dft", "known_error": ""}, "notes": ["If this gap lies between the filled and the empty d levels of Pd, excitations within that shell can absorb light far below it.", "The change that spin–orbit coupling makes to the gap is from HSE06 made self-consistent with it.", "Coordinates of k are in the reciprocal axes of the conventional cell."], "structure": {"cell": {"a": 4.9, "b": 9.584, "c": 13.37, "alpha": 68.46, "beta": 77.71, "gamma": 80.51}, "sites": [["N", "2i", 0.3212, 0.1028, 0.1335], ["H", "2i", 0.1246, 0.4511, 0.5753], ["H", "2i", 0.1653, 0.578, 0.8234], ["H", "2i", 0.2056, 0.3875, 0.3708], ["H", "2i", 0.2592, 0.6635, 0.414], ["H", "2i", 0.2992, 0.9984, 0.5636], ["H", "2i", 0.2808, 0.2687, 0.5781], ["H", "2i", 0.4448, 0.6459, 0.9314], ["H", "2i", 0.4075, 0.9361, 0.3303], ["H", "2i", 0.5149, 0.6257, 0.3074], ["Pd", "1a", 0, 0, 0], ["C", "2i", 0.0539, 0.7481, 0.6196], ["C", "2i", 0.2183, 0.7847, 0.6867], ["C", "2i", 0.2006, 0.0659, 0.0828], ["C", "2i", 0.2566, 0.6846, 0.7904], ["C", "2i", 0.3369, 0.9218, 0.6432], ["C", "2i", 0.3189, 0.3866, 0.5529], ["C", "2i", 0.4129, 0.7209, 0.8507], ["C", "2i", 0.4513, 0.5945, 0.3955], ["C", "2i", 0.4937, 0.9596, 0.7025], ["C", "2i", 0.4715, 0.1413, 0.1937], ["O", "2i", 0.0541, 0.8179, 0.5229], ["O", "2i", 0.0939, 0.3687, 0.3234], ["O", "2i", 0.3969, 0.4387, 0.4364], ["I", "2i", 0.0577, 0.7255, 0.1392]], "relaxed_in": "r²SCAN+rVV10", "starting_structure": "a measured one from the Crystallography Open Database"}, "values": {"band_gap_eV": 2.93, "gap_type": "indirect", "valence_top_at": "zone-boundary point k = (0, 0, 0.5)", "conduction_bottom_at": "zone-boundary point k = (0.5, 0, 0)", "least_direct_gap_eV": 3.19, "least_direct_gap_at": "zone-boundary point k = (0.5, 0, 0)", "band_gap_with_spin_orbit_eV": 2.75, "least_direct_gap_with_spin_orbit_eV": 3.02}, "ground_state": {"method": "r²SCAN+rVV10", "program": "dft", "energy_above_hull_meV_per_atom": 264, "band_gap_eV": 2.16, "band_gap_with_spin_orbit_eV": 2.01, "magnetic_order": "none"}, "notes_on_the_results": {"notes": ["The remaining notes are on the crystal's structure and ground state.", "Its volume ends 8% smaller than in the measured structure from which it began. The calculation leaves out thermal and zero-point expansion."]}, "run_times": {"this_property": ["HSE06 single point with band energies, 2 runs (49 atoms): 35 s (12 k-points, bands at 2 k-points) and 90 s (24 k-points, bands at 6 k-points) on 32 vCPUs (Intel Xeon).", "HSE06+SOC single point with band energies (49 atoms, 12 k-points, bands at 2 k-points): 5.2 min on 32 vCPUs (Intel Xeon).", "Together these used 3.9 vCPU-hours."]}}